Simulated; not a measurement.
{"formula": "CrNi14Ge", "space_group": "P4/mmm", "property": "magnetic moments under pressure", "method": {"name": "r²SCAN, from cells of slightly less and more volume with the shape and atoms relaxed, at 0 K", "program": "dft", "known_error": "In our tests of r²SCAN on three strongly magnetic metals, the net moment's fall with pressure was within 12% of the measured one in two of them, but three times too small in YFe₂, and in 29 crystals whose d ln m/d ln V was 1 or more, another meta-GGA found no magnetic order in half, and typically differed by a factor of two in the rest."}, "notes": ["The remaining notes are on the crystal's structure and ground state.", "r²SCAN puts the magnetic metals Cr, Fe and Co too low in energy beside many of their compounds, so one that has been made can seem unstable, most of all where that element is among its competing phases.", "r²SCAN can give a metal moments that are too large, or that the real one lacks, and can choose the wrong order."], "caution": "Some of these results are doubtful; see the notes after them.", "structure": {"cell": {"a": 4.964, "c": 7.023}, "sites": [["Cr", "1a", 0, 0, 0], ["Ni", "1b", 0, 0, 0.5], ["Ni", "1d", 0.5, 0.5, 0.5], ["Ni", "2e", 0, 0.5, 0.5], ["Ni", "2f", 0, 0.5, 0], ["Ni", "8r", 0.2498, 0.2498, 0.2547], ["Ge", "1c", 0.5, 0.5, 0]], "relaxed_in": "r²SCAN", "starting_structure": "a calculated one from the Alexandria database"}, "values": {"log_moment_slope_with_log_volume": 1.49, "hydrostatic_bulk_modulus_GPa": 201}, "ground_state": {"method": "r²SCAN", "program": "dft", "energy_above_hull_meV_per_atom": 31, "magnetic_order": "ferrimagnetic"}, "notes_on_the_results": {"notes": ["With 2% less and more volume (steps of 0.02 in ln V), and the shape and atoms relaxed, in the same magnetic order, the pressure changes by +4.22 and −3.81 GPa, which is a bulk modulus of 201 GPa. Each 1% of volume changes a by 0.34% and c by 0.32%.", "The integral of the spin density's size, which is 0.78 μB per atom, changes by −2.99% when squeezed and by +2.95% when stretched, so d ln m/d ln V is 1.49. The net moment changes by −0.115 and +0.117 μB per formula unit.", "Its elastic constants didn't settle whether the structure is mechanically stable, and these results are for it with its symmetry kept."]}, "run_times": {"this_property": ["r²SCAN relaxation in a fixed cell, 5 runs (16 atoms, 490 k-points, spin-polarised): from 35 s to 96 s (both of those: 3 steps) on 16 vCPUs, summing to 5.0 min."]}}